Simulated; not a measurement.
{"material": "amorphous SiO₂/largely crystalline HfO₂ with an oxide layer of 50% Ga and 50% Ta", "family": "dipole layers between amorphous silica and largely crystalline hafnia", "design": {"dopant": "Ta", "codopant": "Ga", "share": 50}, "added_cations_1e14_per_cm2": {"Ga": 3.63, "Ta": 3.63}, "method": "Learned potentials made this structure. NEP89 quenched the two films, and PET-MAD relaxed them, and then, with every mass set to 25 u, melted the middle of the stack at 5000 K, held it at 3200 K for 4.5 ps, cooled it to 1400 K in 9 ps and then to 100 K, and relaxed it. r²SCAN at 500 eV (PAW, Γ point, dipole correction) then relaxed it for up to 12 steps, towards 0.12 eV/Å. Atoms tagged 0 stayed where the potentials put them, and those tagged 2 moved as one body. The undoped stacks' and crystalline oxides' values were calculated beforehand in the DFT code, with the same PAW files. A threshold shift is the vacuum step of a blank, which is the same stack with a layer of HfO₂, less this stack's.", "check_against_measurements": "This method missed its check: for six elements, differences between mean shifts were 0.32 V off, where 0.25 was allowed and predicting no change gives 0.44. That supports a large change's direction, and not its size. The other quantities are unchecked. No measured shift was compared for Ga.", "limits": "There is no silicon channel, gate metal or fixed charge, and the layer was put at the interface by hand. The potentials have no explicit long-range electrostatics. PET-MAD's energies favour large dipoles more than r²SCAN's do, so it probably exaggerates differences between layers. The slab's free faces can set its gap. The melt's height is fixed by an assumed volume for each oxide, which the added thickness mostly repeats.", "note": "This is one small glass. Its step scatters from glass to glass by 0.6 to 1.2 V, depending on the layer, so only the mean of many is a prediction. A state's shares are as the DFT code divides it among the atoms, and another division would give other shares.", "zero_of_the_shifts": "The blank only adds HfO₂ to HfO₂, which should shift nothing, yet its vacuum step lies 0.26 ± 0.05 V from that of the stack with no layer, for an unknown cause. So the zero of these shifts is unsure by about that much, and those from the blank were mostly more negative than the measured ones.", "threshold_shift_of_all_cells_V": {"mean": 0.022, "standard_error": 0.058, "cells": 127, "mean_from_the_stack_with_no_layer": 0.29}, "r2SCAN": {"vacuum_step_hafnia_less_silica_eV": -1.448, "slab_gap_eV": 4.261, "highest_filled_state_shares": {"O": 0.94, "Si": 0.0, "Hf": 0.04, "Ta": 0.01, "Ga": 0.01}, "lowest_empty_state_shares": {"O": 0.48, "Si": 0.04, "Hf": 0.05, "Ta": 0.31, "Ga": 0.13}, "threshold_shift_V": -0.479, "largest_force_left_eV_per_angstrom": 0.085, "dopants": {"Ga": {"effective_coordination_number": 4.04, "oxygen_bond_angstrom": 1.871, "share_of_its_oxygens_on_Si": 0.2, "share_of_its_oxygens_on_Hf": 0.47}, "Ta": {"effective_coordination_number": 4.4, "oxygen_bond_angstrom": 1.891, "share_of_its_oxygens_on_Si": 0.47, "share_of_its_oxygens_on_Hf": 0.18}}, "Si_O_Si_bridges": 40, "oxygens_on_one_Si": 16, "O_O_bonds": 0}, "structure_from_the_learned_potentials": {"cell_angstrom": [10.5, 10.5, 29.0], "elements": "O O O O Si O O Si Si Si O O Si O O O O Si Si O O O O O Si Si O Si O O O O O Si Si Si O Si Si Si Si O O O O O O Si O O O O O O O O O O Si Si Si O O Si O O Si O O O Si O O O O O Hf O O Hf O O O O Hf O O O O O O O Hf O Hf O Hf O O Hf O O Hf Hf Hf Hf O Hf Hf O O Hf O O Hf O O O O O O Hf Hf O Hf O O O O O Hf Hf Hf O O Hf O Hf O O Hf O O O O Ta O O O Ta O Ga O O O O Ga O Ga O O O Ta Ta Ga O O O", "tags": "101101000001100010010001011001010111111110001101100101011110111010010001211112222122122111112211122211121112211212122121211121121212222212211222111111111111111111111111", "positions_angstrom": [[2.234, 8.226, 9.433], [8.428, 9.501, 7.3], [1.21, 2.506, 9.505], [3.81, 9.24, 11.667], [6.46, 1.243, 5.824], [8.422, 6.392, 11.082], [7.334, 5.438, 5.541], [0.918, 10.482, 6.338], [5.293, 10.36, 8.069], [8.407, 6.592, 5.999], [3.147, 2.494, 5.907], [10.274, 4.66, 12.096], [7.936, 7.939, 11.107], [2.041, 4.934, 5.877], [6.105, 4.55, 7.791], [6.341, 0.931, 7.416], [5.302, 10.2, 9.649], [0.314, 2.493, 8.151], [7.405, 8.448, 7.996], [0.593, 10.487, 9.989], [0.814, 1.424, 7.061], [8.409, 8.034, 5.169], [5.873, 8.886, 7.607], [4.739, 5.164, 10.058], [0.693, 5.272, 6.745], [10.332, 3.861, 15.637], [5.819, 3.424, 11.912], [3.574, 0.929, 5.952], [9.287, 2.164, 8.544], [5.039, 2.669, 9.522], [3.861, 0.274, 7.428], [0.451, 3.439, 17.063], [2.281, 0.068, 5.44], [0.901, 9.175, 9.126], [4.719, 5.794, 15.072], [1.26, 5.301, 11.976], [7.827, 4.617, 12.945], [1.218, 6.924, 9.376], [8.674, 2.358, 10.072], [8.739, 4.925, 11.616], [4.221, 0.001, 10.8], [7.872, 6.982, 7.491], [10.147, 10.115, 5.39], [5.003, 0.852, 5.154], [8.885, 8.727, 12.134], [1.457, 5.814, 10.473], [0.218, 3.897, 7.41], [5.824, 2.176, 10.836], [5.016, 1.088, 11.706], [9.927, 5.966, 5.974], [1.153, 6.205, 7.973], [6.458, 7.991, 11.855], [7.592, 0.254, 5.164], [0.561, 0.691, 16.316], [3.555, 4.084, 7.918], [7.237, 1.659, 10.291], [3.918, 6.652, 12.341], [8.447, 3.946, 10.361], [1.585, 1.218, 10.421], [6.264, 4.364, 6.159], [6.457, 3.867, 13.366], [10.394, 7.921, 9.509], [2.48, 4.289, 12.258], [4.898, 4.13, 8.831], [9.491, 1.795, 11.353], [6.743, 2.852, 5.709], [3.355, 4.049, 6.292], [3.028, 0.695, 9.999], [0.94, 9.397, 7.542], [4.732, 4.597, 5.604], [8.635, 9.6, 5.691], [7.644, 8.493, 9.617], [4.577, 9.584, 22.031], [0.491, 9.299, 17.986], [0.721, 7.834, 20.03], [1.246, 6.639, 12.944], [9.804, 4.439, 18.428], [7.346, 0.838, 23.79], [2.048, 9.582, 21.824], [0.806, 2.584, 23.413], [7.346, 7.84, 23.802], [8.527, 6.086, 18.214], [7.345, 4.333, 23.796], [4.902, 4.338, 23.839], [4.496, 0.83, 18.288], [4.902, 7.832, 23.842], [4.581, 2.586, 22.026], [8.518, 7.81, 20.215], [8.67, 2.585, 18.193], [5.561, 1.641, 19.749], [3.256, 4.338, 20.134], [10.305, 10.271, 13.893], [6.051, 2.585, 23.419], [9.824, 9.584, 22.033], [4.487, 4.38, 18.213], [5.49, 9.763, 19.05], [7.209, 2.599, 19.696], [4.904, 0.837, 23.842], [7.297, 6.093, 21.841], [6.049, 9.584, 23.422], [4.782, 9.565, 14.104], [3.211, 7.932, 20.128], [9.796, 0.606, 17.791], [0.8, 6.085, 23.415], [2.014, 2.584, 19.707], [1.836, 9.637, 19.593], [0.568, 6.157, 18.123], [3.463, 7.835, 22.31], [6.045, 6.086, 23.422], [8.509, 9.435, 18.153], [10.242, 8.009, 15.131], [8.71, 7.836, 22.324], [3.089, 0.831, 20.166], [7.295, 9.586, 21.837], [7.243, 6.047, 19.772], [4.58, 6.087, 22.022], [10.158, 4.338, 23.844], [10.474, 2.882, 14.384], [2.099, 7.838, 23.788], [8.227, 0.788, 20.14], [9.826, 6.088, 22.029], [1.988, 6.12, 19.661], [7.255, 9.472, 19.741], [8.528, 4.309, 20.19], [3.466, 4.336, 22.307], [6.111, 2.786, 17.552], [6.017, 4.488, 19.485], [2.052, 2.587, 21.824], [5.503, 0.35, 16.538], [2.099, 4.332, 23.782], [10.472, 1.514, 13.016], [3.468, 0.835, 22.308], [8.714, 4.337, 22.322], [10.159, 0.836, 23.842], [9.828, 2.588, 22.03], [0.804, 9.582, 23.414], [3.513, 6.161, 18.315], [8.716, 0.836, 22.319], [2.099, 0.833, 23.778], [2.21, 8.515, 15.21], [9.845, 7.76, 18.582], [2.05, 6.091, 21.829], [10.157, 7.833, 23.846], [7.301, 2.591, 21.835], [0.665, 1.079, 19.283], [1.423, 6.828, 14.781], [6.746, 2.756, 14.487], [1.623, 1.466, 12.006], [6.008, 7.501, 19.567], [5.804, 9.227, 15.65], [5.218, 8.048, 16.937], [4.454, 8.092, 18.638], [3.183, 9.692, 18.141], [7.538, 9.04, 14.952], [5.41, 7.179, 14.534], [5.17, 4.776, 13.794], [9.037, 8.864, 13.939], [3.095, 5.948, 15.05], [0.817, 9.642, 15.494], [0.751, 4.217, 19.768], [8.715, 4.04, 16.022], [3.341, 2.654, 18.117], [7.476, 2.588, 16.286], [4.886, 8.129, 12.796], [4.103, 4.946, 11.736], [5.176, 5.062, 16.414], [8.35, 1.015, 16.233], [0.37, 5.336, 15.272]]}, "structure_after_r2SCAN": {"cell_angstrom": [10.5, 10.5, 29.0], "elements": "O O O O Si O O Si Si Si O O Si O O O O Si Si O O O O O Si Si O Si O O O O O Si Si Si O Si Si Si Si O O O O O O Si O O O O O O O O O O Si Si Si O O Si O O Si O O O Si O O O O O Hf O O Hf O O O O Hf O O O O O O O Hf O Hf O Hf O O Hf O O Hf Hf Hf Hf O Hf Hf O O Hf O O Hf O O O O O O Hf Hf O Hf O O O O O Hf Hf Hf O O Hf O Hf O O Hf O O O O Ta O O O Ta O Ga O O O O Ga O Ga O O O Ta Ta Ga O O O", "tags": "101101000001100010010001011001010111111110001101100101011110111010010001211112222122122111112211122211121112211212122121211121121212222212211222111111111111111111111111", "positions_angstrom": [[2.275, 8.241, 9.4], [8.428, 9.501, 7.3], [1.239, 2.517, 9.479], [3.835, 9.276, 11.7], [6.46, 1.243, 5.824], [8.503, 6.47, 11.114], [7.334, 5.438, 5.541], [0.918, 10.482, 6.338], [5.293, 10.36, 8.069], [8.407, 6.592, 5.999], [3.147, 2.494, 5.907], [10.336, 4.662, 12.018], [8.004, 8.013, 11.104], [2.041, 4.934, 5.877], [6.105, 4.55, 7.791], [6.341, 0.931, 7.416], [5.33, 10.202, 9.649], [0.314, 2.493, 8.151], [7.405, 8.448, 7.996], [0.635, 10.502, 9.99], [0.814, 1.424, 7.061], [8.409, 8.034, 5.169], [5.873, 8.886, 7.607], [4.75, 5.167, 10.057], [0.693, 5.272, 6.745], [10.483, 4.113, 15.609], [5.863, 3.433, 11.946], [3.574, 0.929, 5.952], [9.287, 2.164, 8.544], [5.078, 2.679, 9.529], [3.861, 0.274, 7.428], [0.648, 3.686, 17.015], [2.281, 0.068, 5.44], [0.931, 9.183, 9.128], [4.862, 5.886, 15.062], [1.327, 5.314, 11.942], [7.899, 4.633, 12.893], [1.264, 6.937, 9.364], [8.688, 2.426, 10.062], [8.79, 4.974, 11.566], [4.254, 0.012, 10.803], [7.872, 6.982, 7.491], [10.147, 10.115, 5.39], [5.003, 0.852, 5.154], [8.979, 8.854, 12.064], [1.551, 5.824, 10.444], [0.218, 3.897, 7.41], [5.853, 2.201, 10.855], [5.042, 1.104, 11.702], [9.927, 5.966, 5.974], [1.153, 6.205, 7.973], [6.536, 8.073, 11.87], [7.592, 0.254, 5.164], [0.927, 0.799, 16.233], [3.555, 4.084, 7.918], [7.279, 1.691, 10.339], [4.037, 6.69, 12.371], [8.456, 4.027, 10.293], [1.633, 1.234, 10.39], [6.264, 4.364, 6.159], [6.547, 3.887, 13.381], [10.44, 7.926, 9.529], [2.55, 4.329, 12.271], [4.898, 4.13, 8.831], [9.555, 1.94, 11.342], [6.743, 2.852, 5.709], [3.355, 4.049, 6.292], [3.07, 0.695, 9.977], [0.94, 9.397, 7.542], [4.732, 4.597, 5.604], [8.635, 9.6, 5.691], [7.673, 8.51, 9.605], [5.104, 9.863, 22.12], [0.977, 9.616, 18.157], [1.255, 8.093, 20.132], [1.296, 6.654, 12.894], [10.277, 4.714, 18.525], [7.873, 1.117, 23.88], [2.575, 9.862, 21.914], [1.333, 2.864, 23.502], [7.873, 8.12, 23.891], [9.022, 6.357, 18.302], [7.872, 4.612, 23.886], [5.43, 4.618, 23.928], [5.016, 1.15, 18.337], [5.429, 8.112, 23.931], [5.108, 2.866, 22.115], [9.026, 8.089, 20.304], [8.978, 2.899, 18.205], [6.068, 1.891, 19.852], [3.777, 4.6, 20.225], [10.405, 10.546, 13.78], [6.578, 2.864, 23.508], [10.351, 9.863, 22.123], [4.924, 4.606, 18.285], [6.066, 10.062, 18.983], [7.706, 2.871, 19.811], [5.431, 1.116, 23.931], [7.824, 6.372, 21.93], [6.576, 9.863, 23.512], [4.987, 9.696, 14.089], [3.745, 8.229, 20.2], [10.286, 0.85, 17.798], [1.328, 6.364, 23.504], [2.504, 2.838, 19.816], [2.367, 9.916, 19.676], [1.059, 6.423, 18.219], [3.99, 8.114, 22.399], [6.572, 6.365, 23.512], [9.015, 9.7, 18.235], [10.471, 8.265, 15.009], [9.237, 8.116, 22.413], [3.598, 1.099, 20.25], [7.822, 9.865, 21.926], [7.733, 6.329, 19.854], [5.107, 6.366, 22.112], [10.685, 4.618, 23.933], [10.799, 3.164, 14.364], [2.626, 8.117, 23.878], [8.757, 1.073, 20.23], [10.353, 6.368, 22.118], [2.499, 6.384, 19.741], [7.775, 9.767, 19.814], [9.036, 4.589, 20.285], [3.993, 4.615, 22.396], [6.344, 2.93, 17.575], [6.551, 4.763, 19.448], [2.58, 2.866, 21.914], [5.888, 0.614, 16.466], [2.626, 4.611, 23.871], [10.6, 1.819, 12.971], [3.995, 1.114, 22.397], [9.241, 4.616, 22.411], [10.686, 1.116, 23.931], [10.355, 2.868, 22.119], [1.331, 9.862, 23.504], [3.995, 6.414, 18.412], [9.243, 1.115, 22.408], [2.626, 1.112, 23.868], [2.427, 8.694, 14.886], [10.369, 8.039, 18.702], [2.577, 6.37, 21.918], [10.684, 8.112, 23.935], [7.828, 2.87, 21.925], [1.152, 1.425, 19.274], [1.597, 6.978, 14.691], [6.911, 2.79, 14.496], [1.713, 1.554, 11.963], [6.516, 7.801, 19.634], [6.053, 9.453, 15.618], [5.557, 8.282, 16.945], [4.966, 8.405, 18.699], [3.692, 9.987, 18.213], [7.756, 9.248, 14.896], [5.54, 7.269, 14.531], [5.281, 4.821, 13.818], [9.213, 9.063, 13.843], [3.228, 6.051, 15.052], [1.064, 9.872, 15.198], [1.263, 4.482, 19.812], [8.848, 4.144, 15.864], [3.749, 2.912, 18.203], [7.709, 2.676, 16.298], [4.973, 8.204, 12.822], [4.179, 4.989, 11.758], [5.385, 5.204, 16.403], [8.729, 1.193, 16.315], [0.418, 5.653, 15.359]]}, "run_times": ["melt and quench of 2 cells with the learned potential PET-MAD, 64 runs (168 atoms): 1,980 to 5,431 s each on 4 vCPUs (AMD EPYC, Intel Xeon).", "r²SCAN relaxation, 128 runs (168 atoms): 87 to 1,129 s each on 16 vCPUs (AMD EPYC, Intel Xeon).", "HSE06 single point, 4 runs (168 atoms): 411 to 964 s each on 16 vCPUs (AMD EPYC, Intel Xeon)."]}